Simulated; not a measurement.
{"reaction": "Y(NHMe)3 → YH(NHMe)2 + HN=CH2", "what": "β-Hydride elimination from NHMe in tris(methylamido)yttrium, in the gas", "ligands": {"NHMe": "methylamido"}, "about": "Each species is calculated as one uncharged molecule in vacuum, in its lowest form found, whatever its form in a real solid, liquid or vapour. Molecules are chosen to fill series, and some have never been made.", "series": ["β-Hydride elimination from NHMe in M(NHMe)3, in the gas", "β-Hydride elimination from X in YX3, in the gas"], "method": {"program": "The DFT code, in Gaussian basis sets, with all electrons and scalar relativity (X2C).", "structures": "Shapes, conformers and spins were searched with the learned potential OrbMol-v2. The lowest few of each spin were then relaxed in PBE0-D3(BJ), which also gave the harmonic vibrations. That used x2c-TZVPPall on C and H, and the energies' basis on other atoms.", "energies": "Single points on those structures, each with a search for lower electronic states, in x2c-TZVPPall (quadruple zeta from K on) with added diffuse functions, and with no counterpoise correction. Open shells are unrestricted, and so is a singlet where that lowers it. Each species has the spin that is lowest in ωB97M-V, which is the main method. ωB97M(2) is a double hybrid.", "CCSD(T)": "On restricted Hartree–Fock orbitals, in x2c-TZVPPall, plus MP2's change on going to x2c-QZVPPall with added diffuse functions. Hf to Hg instead have cc-pwCVTZ-PP and cc-pwCVQZ-PP, with core potentials. The valence is correlated, with any shells just under it, and the rest is frozen. It isn't extrapolated to a complete basis.", "thermal_terms": "An ideal gas at 1 bar, of rigid rotors with PBE0-D3(BJ)'s unscaled harmonic vibrations. The entropy of modes under about 100 cm⁻¹ is damped by Grimme's formula. Only one conformer counts, so entropies and free energies of floppy molecules are rough. All the methods share these terms, and the spin–orbit shift.", "charges_and_bond_orders": "Intrinsic charges and spin populations come from the DFT code's own form of intrinsic atomic orbitals, and bond orders are Wiberg–Mayer indices in similar orbitals.", "spin_orbit_coupling": "Its shift is that of self-consistent two-component PBE0, in a triple-zeta basis with spin–orbit core potentials on heavy atoms. A light degenerate radical has its first-order lowering instead, and a free F, Cl or Br atom has its hydride's shift plus that lowering (an atom's from the DFT code's built-in PBE atom)."}, "check_against_measurements": "This kind of step is unchecked, as the check had no such case. On 16 measured enthalpies of reductive elimination (of H2, CH4, SiH4 or a halogen, mostly from groups 13 and 14), ωB97M-V is off by a mean of 11 kJ/mol (3.7%), and passes the marks that were set beforehand.", "check_of_the_search": "Of 139 random reactions that were searched again, with 2.5 times the effort and other random starts, 0 of 263 species and 2 of 32 saddles came out over 4 kJ/mol lower. The largest fall in a barrier was 41 kJ/mol (13%). The reaction enthalpies moved by a mean of 0.1 kJ/mol (0.04%). That leaves out 1 whose repeat hadn't ended.", "products_less_reactants": {"enthalpy_at_298_K_kJ_per_mol": {"ωB97M-V": 198.8, "PBE0-D3(BJ)": 214.8, "r²SCAN-D4": 210.1, "ωB97M(2)": 202.7, "CCSD(T)": 200.5}, "agreement": "The 5 values agree on its sign. They span 16 kJ/mol, or 8% of ωB97M-V's.", "its_parts_kJ_per_mol": {"ωB97M-V electronic energy": 218.3, "spin–orbit shift": 0.0, "PBE0-D3(BJ) zero-point energy": -21.0, "heating to 298 K": 1.5}, "PBE0-D3(BJ)_entropy_at_298_K_J_per_mol_K": 153, "ωB97M-V_Gibbs_energy_at_1_bar_kJ_per_mol": {"298 K": 153, "500 K": 121, "700 K": 88}, "D3(BJ)_dispersion's_part_of_PBE0's_value_kJ_per_mol": 7.7}, "barrier": {"path": "One step, in the reactant's spin, in which a hydrogen moves from the ligand's β carbon to the centre, through a four-membered ring. No other mechanism was searched, and one may be faster.", "search": "It's the lowest found in 32 tries with the learned potential OrbMol-v2, refined in PBE0-D3(BJ). It was followed downhill to both sides in PBE0-D3(BJ) too.", "check_against_measurements": "This reaction counts as unchecked, as the check had too few cases like it. A check on 9 measured activation energies (of β-hydride elimination from alkyls of B, Al and Ga, and of the decay of SiH4, Si2H6 and GeH4) missed its marks, as only 5 gave a saddle in PBE0. With ωB97M-V added for such saddles, 9 of the same cases give one, and ωB97M-V is off by a mean of 10 kJ/mol (6.3%), and most on Si2H6, whose saddle lies under its products. Its changes between like molecules are 83% off, and too few are clear for a verdict.", "notes": ["In enthalpy the saddle lies below the separate products, so parting those takes more than this barrier."], "from_the_separate_reactants_to_the_saddle_without_tunnelling": {"enthalpy_at_298_K_kJ_per_mol": {"ωB97M-V": 113.8, "PBE0-D3(BJ)": 125.4, "r²SCAN-D4": 114.9, "ωB97M(2)": 116.7, "CCSD(T)": 113.7}, "agreement": "The 5 values agree on its sign. They span 12 kJ/mol, or 10% of ωB97M-V's.", "its_parts_kJ_per_mol": {"ωB97M-V electronic energy": 130.3, "spin–orbit shift": 0.0, "PBE0-D3(BJ) zero-point energy": -15.4, "heating to 298 K": -1.1}, "PBE0-D3(BJ)_entropy_at_298_K_J_per_mol_K": -4, "ωB97M-V_Gibbs_energy_at_1_bar_kJ_per_mol": {"298 K": 115, "500 K": 116, "700 K": 116}, "D3(BJ)_dispersion's_part_of_PBE0's_value_kJ_per_mol": -2.1}, "saddle_in_PBE0-D3(BJ)": {"imaginary_wavenumber_cm⁻¹": 230, "breaking": [{"bond": "C–H", "length_Å": 2.472, "order": 0.1}, {"bond": "Y–N", "length_Å": 2.419, "order": 0.37}], "forming": [{"bond": "Y–H", "length_Å": 2.077, "order": 0.65}], "moving_hydrogen's_intrinsic_charge_e": -0.43, "centre's_intrinsic_charge_e": 1.17, "atoms_Å": "Y 0.000 0.000 0.000; C -2.428 -0.313 1.898; N -0.987 -0.443 1.849; H -2.950 -1.253 2.124; H -2.812 0.007 0.917; H -2.778 0.437 2.622; H -0.627 -0.739 2.746; C -0.856 2.515 -1.252; N 0.166 2.360 -0.501; H -0.822 2.996 -2.230; H -1.837 2.217 -0.896; H -1.220 0.108 -1.677; H 1.024 2.698 -0.929; C 2.488 -0.484 -1.720; N 2.034 -0.569 -0.348; H 2.800 -1.448 -2.145; H 1.669 -0.130 -2.366; H 3.320 0.220 -1.868; H 2.767 -0.920 0.251"}}, "rates": {"method": "Transition-state theory for this one path, with no tunnelling or recrossing. It's capped where the step or its reverse would outrun the collisions of hard spheres 5 Å across. It's the forward rate alone, in the high-pressure limit, so a small molecule at a reactor's pressure can be far slower, and a surface far faster. The rates aren't checked against measurements, and an error of 10 kJ/mol changes one 8-fold at 300 °C. The methods share their entropies, whose error can be tenfold too, and isn't in the spread.", "200 °C": {"log10_of_the_rate_per_s": {"ωB97M-V": -3.9, "PBE0-D3(BJ)": -5.7, "r²SCAN-D4": -5.2, "ωB97M(2)": -4.3, "CCSD(T)": -4.1}, "spread_across_methods_in_powers_of_ten": 1.8, "in_ωB97M-V": {"set_by": "the products' parting", "ΔH_kJ_per_mol": 198, "log10_of_the_prefactor_of_exp(−ΔH/RT)_per_s": 17.9}}, "300 °C": {"log10_of_the_rate_per_s": {"ωB97M-V": -0.1, "PBE0-D3(BJ)": -1.5, "r²SCAN-D4": -1.1, "ωB97M(2)": -0.4, "CCSD(T)": -0.2}, "spread_across_methods_in_powers_of_ten": 1.5, "in_ωB97M-V": {"set_by": "the products' parting", "ΔH_kJ_per_mol": 197, "log10_of_the_prefactor_of_exp(−ΔH/RT)_per_s": 17.9}}, "400 °C": {"log10_of_the_rate_per_s": {"ωB97M-V": 2.6, "PBE0-D3(BJ)": 1.4, "r²SCAN-D4": 1.7, "ωB97M(2)": 2.3, "CCSD(T)": 2.5}, "spread_across_methods_in_powers_of_ten": 1.2, "in_ωB97M-V": {"set_by": "the products' parting", "ΔH_kJ_per_mol": 196, "log10_of_the_prefactor_of_exp(−ΔH/RT)_per_s": 17.8}}}, "species": [{"species": "Y(NHMe)3", "name": "tris(methylamido)yttrium", "formula": "C3H12N3Y", "spin": "singlet", "starts_relaxed": {"by the learned potential": 32, "by DFT, until clearly higher": 2}, "in_PBE0-D3(BJ)": {"bonds_to_the_centre": [{"ligand": "NHMe", "count": 3, "distances_Å": {"Y–N": 2.15}, "bond_order": 0.94, "relaxed_force_constant_N_per_m": 226, "ligand's_intrinsic_charge_e": -0.44}], "angles_degrees": {"N–Y–N": [118, 120, 121]}, "centre's_charge_e": {"intrinsic": 1.31, "Bader": 2.1}, "dipole_moment_D": 0.53, "highest_filled_level_eV": -5.75, "orbital_gap_eV": 4.64, "zero_point_energy_kJ_per_mol": 415.4, "entropy_at_298_K_J_per_mol_K": 464, "strongest_harmonic_infrared_bands_[cm⁻¹,km/mol]": [[491, 146], [515, 180], [524, 273], [1106, 178], [2975, 397]], "atoms_Å": "Y 0.000 0.000 0.000; C -2.624 -0.333 1.928; N -1.295 -0.758 1.540; H -3.383 -1.119 1.815; H -2.951 0.502 1.297; H -2.681 0.025 2.965; H -1.007 -1.531 2.130; C -1.836 2.395 -1.276; N -0.605 1.633 -1.263; H -2.384 2.319 -2.224; H -1.687 3.465 -1.073; H -2.515 2.027 -0.498; H 0.012 1.982 -1.988; C 2.884 -0.444 -1.321; N 1.936 -0.874 -0.313; H 3.131 -1.227 -2.050; H 2.466 0.390 -1.899; H 3.832 -0.080 -0.902; H 2.326 -1.645 0.215"}}, {"species": "YH(NHMe)2", "name": "hydridobis(methylamido)yttrium", "formula": "C2H9N2Y", "spin": "singlet", "starts_relaxed": {"by the learned potential": 32, "by DFT, until clearly higher": 3}, "in_PBE0-D3(BJ)": {"bonds_to_the_centre": [{"ligand": "H", "count": 1, "distances_Å": {"Y–H": 2.028}, "bond_order": 0.78, "relaxed_force_constant_N_per_m": 110, "ligand's_intrinsic_charge_e": -0.46}, {"ligand": "NHMe", "count": 2, "distances_Å": {"Y–N": 2.125}, "bond_order": 1.0, "relaxed_force_constant_N_per_m": 238, "ligand's_intrinsic_charge_e": -0.4}], "angles_degrees": {"H–Y–N": [120], "N–Y–N": [121]}, "centre's_charge_e": {"intrinsic": 1.26, "Bader": 2.07}, "dipole_moment_D": 2.51, "highest_filled_level_eV": -6.2, "orbital_gap_eV": 4.92, "zero_point_energy_kJ_per_mol": 289.2, "entropy_at_298_K_J_per_mol_K": 390, "strongest_harmonic_infrared_bands_[cm⁻¹,km/mol]": [[222, 210], [535, 587], [1381, 504], [2977, 182], [3032, 200]], "atoms_Å": "Y 0.000 0.000 0.000; H -0.325 1.971 -0.349; C -2.298 -0.353 2.088; N -1.235 -1.041 1.382; H -2.321 0.706 1.796; H -3.295 -0.753 1.866; H -2.174 -0.366 3.179; H -1.204 -2.015 1.651; C 2.402 -0.298 -1.976; N 1.560 -1.008 -1.033; H 2.100 0.757 -2.029; H 2.331 -0.688 -3.000; H 3.463 -0.299 -1.697; H 1.836 -1.980 -0.975"}}, {"species": "HN=CH2", "name": "methanimine", "formula": "CH3N", "smiles": "C=N", "spin": "singlet"}], "run_times": ["search over shapes, conformers and spins, with the learned potential OrbMol-v2, 3 runs (5 to 19 atoms): 16 to 149 s each on 4 vCPUs (AMD EPYC).", "PBE0-D3(BJ) relaxations and vibrations, in the DFT code (19 atoms): 265 s on 8 vCPUs (AMD EPYC).", "single points in four functionals, with PBE0's charges and bond orders, in the DFT code, 2 runs (19 atoms): 134 to 146 s each on 8 vCPUs (AMD EPYC).", "PBE0-D3(BJ) relaxations and vibrations, in the DFT code, 2 runs (5 to 14 atoms): 31 to 324 s each on 4 vCPUs (AMD EPYC).", "single points in four functionals, with PBE0's charges and bond orders, in the DFT code, 2 runs (5 to 14 atoms): 21 to 125 s each on 4 vCPUs (AMD EPYC).", "PBE0 single points without and with spin–orbit coupling, in the DFT code, 2 runs (19 atoms): 16 to 17 s each on 8 vCPUs (AMD EPYC).", "CCSD(T) in a triple-zeta basis, and MP2 in a quadruple-zeta one, in the DFT code, 3 runs (14 to 19 atoms): 81 to 530 s each on 16 vCPUs (AMD EPYC).", "PBE0 single points without and with spin–orbit coupling, in the DFT code, 2 runs (5 to 14 atoms): 6 to 11 s each on 4 vCPUs (AMD EPYC).", "CCSD(T) in a triple-zeta basis, and MP2 in a quadruple-zeta one, in the DFT code (5 atoms): 10 s on 4 vCPUs (AMD EPYC).", "search for the saddle point, with the learned potential OrbMol-v2 (19 atoms): 242 s on 4 vCPUs (Intel Xeon).", "PBE0-D3(BJ) saddle search and vibrations, in the DFT code (19 atoms): 674 s on 8 vCPUs (AMD EPYC)."]}